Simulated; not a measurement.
{"material": "amorphous Hf₇₉Sr₂₁ oxide", "family": "amorphous high-κ oxides", "design": {"base": "Hf", "second": "Sr", "second_percent": 21, "third": null, "third_percent": 0, "fourth": null, "fourth_percent": 0, "nitrogen": 0}, "nominal_atomic_percent": {"Hf": 28.32, "O": 64.16, "Sr": 7.53}, "method": "One cell of this glass, which learned potentials quenched from the melt and DFT then relaxed. One cell's values scatter about the glass's. Springs kept the hot anions from pairing. So fast a quench leaves more disorder than a real glass has, and the composition may really crystallise or unmix. VASP then calculated the cells in r²SCAN+rVV10 at one k-point, without spin. A cell counts as relaxed if no force is over 0.15 eV/Å. A learned potential proposes how the ions follow a strain or a field, and directions in which it slides are pinned. That can leave one cell's modulus a fifth too high. The moduli are Voigt's averages, an upper bound. Neighbours are counted within 1.32 times the cation's usual distance to its three nearest anions, and their means are over the cations. The mean bond length averages each kind of bond's median. The formation energy is from the elements' crystals and molecules, whose runs had their own cutoff and k-meshes, with no correction. The electrons' responses are plain r²SCAN's. The spectrum is of independent electrons on a finer mesh, with the empty bands raised by HSE06's shift. Tauc's line is fitted where α is 30,000 to 200,000 per cm, and no gap is given where it ends well below the cells' lowest transitions. The index is at 633 nm, from ε∞ in a finite field, with that spectrum's dispersion.", "check_against_measurements": {"summary": "Against measurements on dense films and bulk glasses of oxides and oxynitrides, this method's mean error, and its root-mean-square error in a change, were: density 1% low and 5% (45 cases); Young's modulus 18% low and 21% (29 cases); index 1% high and 3% (34 cases); dielectric constant κ 3% low and 37% (76 cases); Tauc gap 13% low and 23% (31 cases, and 1 with no value). Over amorphous materials of all sorts, they were 1% high and 2% for 50 bond lengths, and 1% high and 13% for 53 coordination numbers. No formation energy or thermal conductivity was compared.", "properties": {"density": {"bar": "met", "least_change_taken_as_resolved": "12%"}, "Young's modulus": {"bar": "missed, with an error in a change of 21% (23% among films), against a bar of 11% and 64% for predicting no change", "least_change_taken_as_resolved": "26%"}, "refractive index": {"bar": "missed, with an error in a change of 4.1% among films, against a bar of 3.5% and 19% for predicting no change", "least_change_taken_as_resolved": "7%"}, "dielectric constant κ": {"bar": "missed, with an error in a change of 37% (45% among films), against a bar of 15% and 90% for predicting no change", "least_change_taken_as_resolved": "57%"}, "Tauc gap": {"bar": "missed, with an error in a change of 23%, against a bar of 9% and 39% for predicting no change", "least_change_taken_as_resolved": "26%"}, "mean bond length": {"bar": "missed, with an error in a change of 2.7% among films, against a bar of 2% and 22% for predicting no change", "least_change_taken_as_resolved": "4%"}, "mean coordination number": {"bar": "missed, with an error in a change of 13% (15% among films), against a bar of 10% and 69% for predicting no change", "least_change_taken_as_resolved": "17%"}}}, "atoms_in_the_cell": {"Hf": 28, "O": 63, "Sr": 7}, "density_g_per_cm3": 8.497, "youngs_modulus_gpa": 128.844, "mean_coordination": 6.6, "mean_bond_length_angstrom": 2.213, "formation_energy_ev_per_atom": -3.677, "static_dielectric_constant": 16.708, "refractive_index": 2.017, "tauc_gap_ev": 5.416, "bulk_modulus_gpa": 114.869, "shear_modulus_gpa": 49.063, "electronic_dielectric_constant": 3.954, "hse06_gap_between_levels_at_gamma_ev": 5.073, "failures": [], "structure_from_the_learned_potential": {"cubic_cell_side_angstrom": 10.913, "positions_angstrom": {"Hf": [[5.991, 1.086, 5.225], [9.264, 2.857, 6.296], [3.498, 8.358, 9.438], [8.359, 6.519, 6.993], [6.275, 3.345, 7.57], [2.725, 7.742, 1.48], [5.737, 3.059, 10.865], [5.939, 6.06, 9.435], [7.511, 8.834, 9.908], [0.268, 3.178, 3.511], [5.486, 6.04, 4.985], [7.951, 0.988, 9.514], [3.539, 4.566, 2.146], [9.614, 7.986, 1.328], [6.24, 9.32, 6.778], [0.497, 6.87, 3.977], [3.399, 3.693, 5.757], [8.279, 7.427, 4.066], [2.153, 2.162, 0.125], [0.451, 5.492, 6.677], [1.216, 0.822, 5.347], [0.685, 4.762, 0.765], [0.654, 1.849, 8.346], [0.614, 10.173, 2.983], [0.398, 10.284, 10.648], [5.975, 7.649, 1.704], [2.836, 4.939, 9.065], [0.348, 7.347, 9.578]], "O": [[0.867, 5.516, 8.771], [4.654, 2.281, 6.503], [0.71, 8.377, 0.721], [2.432, 0.017, 3.894], [9.857, 6.837, 5.347], [9.404, 4.796, 6.94], [10.034, 0.625, 9.461], [10.229, 3.903, 1.88], [7.587, 10.208, 8.321], [7.171, 2.692, 5.899], [7.886, 8.288, 5.951], [1.866, 3.178, 2.05], [6.475, 6.343, 3.147], [4.247, 6.314, 1.491], [1.807, 8.37, 3.165], [10.863, 1.127, 3.626], [1.48, 8.95, 9.028], [6.079, 1.862, 9.012], [1.694, 0.658, 9.742], [5.562, 7.859, 10.511], [2.009, 2.655, 4.755], [6.741, 4.936, 10.91], [5.194, 7.778, 5.758], [4.118, 6.537, 8.649], [7.232, 5.092, 8.172], [3.903, 4.886, 4.151], [9.345, 6.371, 2.685], [9.316, 3.137, 4.33], [7.042, 7.56, 8.328], [2.499, 4.865, 6.987], [7.628, 2.318, 0.217], [4.113, 1.742, 0.142], [0.522, 9.877, 5.135], [1.63, 5.935, 2.226], [10.318, 1.134, 6.599], [4.932, 4.178, 9.225], [7.389, 10.757, 5.73], [0.343, 3.363, 7.055], [1.505, 7.031, 5.671], [2.291, 6.764, 10.418], [2.454, 2.885, 8.927], [5.952, 1.069, 3.307], [4.725, 9.386, 8.293], [0.561, 4.869, 4.606], [9.637, 8.762, 10.055], [4.476, 8.652, 2.486], [8.366, 2.569, 8.209], [1.441, 0.357, 1.272], [7.498, 8.75, 2.714], [9.994, 10.182, 1.391], [5.199, 3.595, 1.831], [1.942, 0.811, 7.167], [10.137, 8.548, 3.308], [4.833, 10.526, 5.945], [10.098, 7.182, 7.882], [5.176, 4.739, 6.435], [7.817, 7.512, 0.51], [2.751, 4.3, 0.15], [3.268, 9.261, 0.251], [7.445, 5.806, 5.276], [0.348, 3.153, 10.387], [10.299, 6.183, 0.115], [7.245, 10.515, 0.007]], "Sr": [[3.036, 8.924, 5.245], [7.996, 0.278, 2.288], [4.041, 0.112, 2.09], [9.001, 4.291, 9.802], [9.738, 9.689, 6.826], [3.938, 0.797, 8.454], [7.888, 4.295, 2.59]]}}, "structure_relaxed_by_dft": {"cubic_cell_side_angstrom": 10.896, "positions_angstrom": {"Hf": [[5.984, 1.1, 5.214], [9.241, 2.845, 6.302], [3.489, 8.347, 9.41], [8.346, 6.508, 6.984], [6.25, 3.348, 7.559], [2.712, 7.727, 1.469], [5.723, 3.055, 10.853], [5.922, 6.061, 9.416], [7.488, 8.826, 9.888], [0.262, 3.172, 3.504], [5.468, 6.028, 4.965], [7.935, 0.993, 9.512], [3.522, 4.558, 2.139], [9.581, 7.968, 1.324], [6.256, 9.317, 6.753], [0.501, 6.864, 3.972], [3.391, 3.693, 5.747], [8.267, 7.407, 4.064], [2.143, 2.141, 0.141], [0.44, 5.484, 6.667], [1.214, 0.828, 5.34], [0.686, 4.753, 0.755], [0.663, 1.847, 8.339], [0.606, 10.153, 2.99], [0.406, 10.261, 10.629], [5.967, 7.613, 1.684], [2.829, 4.926, 9.048], [0.343, 7.333, 9.564]], "O": [[0.856, 5.495, 8.773], [4.643, 2.283, 6.503], [0.706, 8.347, 0.707], [2.432, 0.019, 3.891], [9.844, 6.802, 5.34], [9.382, 4.781, 6.927], [10.018, 0.614, 9.44], [10.208, 3.894, 1.873], [7.564, 10.21, 8.312], [7.155, 2.706, 5.885], [7.912, 8.294, 5.944], [1.852, 3.173, 2.045], [6.478, 6.324, 3.139], [4.241, 6.295, 1.466], [1.807, 8.359, 3.163], [10.839, 1.122, 3.614], [1.472, 8.933, 8.992], [6.07, 1.866, 9.016], [1.696, 0.648, 9.728], [5.539, 7.863, 10.481], [2.001, 2.654, 4.745], [6.713, 4.939, 0.008], [5.218, 7.783, 5.718], [4.108, 6.528, 8.619], [7.215, 5.088, 8.161], [3.892, 4.877, 4.139], [9.343, 6.358, 2.681], [9.3, 3.128, 4.33], [7.025, 7.56, 8.304], [2.486, 4.857, 6.977], [7.624, 2.329, 0.229], [4.107, 1.738, 0.147], [0.518, 9.858, 5.124], [1.63, 5.927, 2.214], [10.312, 1.136, 6.59], [4.914, 4.174, 9.22], [7.398, 10.762, 5.708], [0.334, 3.36, 7.05], [1.506, 7.028, 5.676], [2.293, 6.755, 10.39], [2.458, 2.876, 8.917], [5.95, 1.08, 3.293], [4.725, 9.362, 8.267], [0.57, 4.864, 4.596], [9.614, 8.743, 10.037], [4.471, 8.623, 2.468], [8.34, 2.566, 8.197], [1.437, 0.363, 1.275], [7.508, 8.72, 2.678], [9.984, 10.15, 1.389], [5.183, 3.584, 1.838], [1.952, 0.803, 7.154], [10.121, 8.528, 3.309], [4.836, 10.525, 5.944], [10.08, 7.163, 7.87], [5.158, 4.742, 6.428], [7.791, 7.478, 0.487], [2.732, 4.294, 0.151], [3.239, 9.257, 0.24], [7.425, 5.811, 5.278], [0.346, 3.13, 10.366], [10.277, 6.172, 0.113], [7.246, 10.501, 0.025]], "Sr": [[3.032, 8.927, 5.272], [8.015, 0.276, 2.322], [4.041, 0.1, 2.088], [8.986, 4.29, 9.801], [9.763, 9.67, 6.863], [3.933, 0.794, 8.449], [7.868, 4.265, 2.579]]}}, "run_times": ["melt and quench on the learned potential PET-MAD-S 1.6 (with VASP's single points, to correct its pressure), 6 runs (98 to 100 atoms): 6,552 to 9,594 s each on 4 vCPUs (AMD EPYC, Intel Xeon).", "r²SCAN+rVV10 relaxation in VASP, 6 runs (98 to 100 atoms): 321 to 2,316 s each on 16 vCPUs (AMD EPYC).", "r²SCAN response to a field in VASP, 4 runs (98 to 100 atoms): 1,190 to 5,933 s each on 16 vCPUs (AMD EPYC).", "r²SCAN+rVV10 force constants in VASP, 4 runs (98 to 100 atoms): 609 to 1,777 s each on 16 vCPUs (AMD EPYC).", "r²SCAN+rVV10 elastic constants in VASP, 6 runs (98 to 100 atoms): 743 to 1,917 s each on 16 vCPUs (AMD EPYC).", "HSE06 levels in VASP, 4 runs (98 to 100 atoms): 218 to 458 s each on 16 vCPUs (AMD EPYC).", "r²SCAN optical spectrum in VASP, 4 runs (98 to 100 atoms): 550 to 719 s each on 16 vCPUs (AMD EPYC)."]}